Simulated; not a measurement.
{"material": "Cu(111) on Ga₂O₃(010) (β-gallia structure)", "family": "metal films on oxides and halides", "design": {"metal": "Cu(111)", "substrate": "Ga2O3(010)"}, "interface": "Cu(111) on Ga₂O₃(010) (β-gallia structure)", "metal_structure": "fcc", "model": "A clean film on a clean face, at 0 K. It is strained to a common cell with at least six of its atoms to a layer, and never to a smaller one or a multiple of that, even where the two lattices match, so it usually meets the face at many different sites. The work of adhesion is the work to part them, or twice the metal's surface energy if that is less. The contact angle follows from it by the Young–Dupré equation.", "method": "r²SCAN+rVV10 with PAW at 450 eV, in the DFT code. The learned potential PET-MAD searched for the face's reconstruction and the film's placing, and DFT relaxed the lowest that it found, with the ceramic's lower half held and the film's outer layers rigid. There is no dipole correction. Each material's crystal and surface energy, and an insulator's band edges, were calculated once beforehand, and aren't among this design's timed runs.", "check_against_measurements": {"summary": "The work of adhesion was compared with published wetting, mostly read at second hand (Harding 1970, Ogino 1973, Li 1992, Gladkikh 2015, and others). Nearly all is of liquid drops, whose works were divided by 0.78, the median ratio of the liquids' measured tensions to the calculated surface energies. On 46 pairs, changes were 0.73 J/m² off, against 0.84 for predicting none, but changes of substrate alone were no better than predicting none, and Fe, Co and Ni on silica came out about 1 J/m² too low. So the least change is supported only for a change of metal. A single contact angle, fitted to all pairs, does better, at 0.60. Pairs that reacted in the laboratory were left out, though some are allowed here, such as Ti on MgO. The angle was not scored, and the height and the barrier are unchecked. Three pairs that were found later, on Y₂O₃ and BaTiO₃, were missed by 0.4 to 0.6 J/m², and leave those figures nearly as they are. Only 16 of the listed crystals were compared, so the rest are unchecked, as are films of Sb, Bi and compounds.", "properties": {"work of adhesion": {"bar": "missed, with an error in a change of 0.73 J/m² where at most 0.45 was allowed, and 73% of signs right where 80% were needed", "least_change_taken_as_resolved": "0.8 J/m²"}}, "failed": {"a work of adhesion's change between two substrates": "an error in a change of 0.68 J/m², against a bar of 0.45 and 0.60 for predicting no change"}}, "work_of_adhesion_J_per_m2": 1.65, "work_to_part_J_per_m2": 1.65, "work_to_part_before_sides_relax_J_per_m2": 2.49, "work_to_part_by_PET_MAD_J_per_m2": 1.35, "contact_angle_degrees": 96, "metal_surface_energy_J_per_m2": 1.85, "ceramic_surface_energy_mean_of_both_faces_J_per_m2": 2.01, "first_layer_above_highest_ceramic_atom_angstrom": 1.89, "first_layer_to_nearest_ceramic_atom": {"Cu–Ga": {"least_angstrom": 2.34, "mean_angstrom": 2.72}, "Cu–O": {"least_angstrom": 1.96, "mean_angstrom": 2.46}}, "area_angstrom2": 137.4, "film_principal_strains": [0.0535, -0.0498], "angle_as_laid_between_film_shortest_in_plane_bond_and_face_shortest_repeat_degrees": 11.0, "k_mesh": [2, 2, 1], "electron_barrier_with_HSE06_edges_eV": 1.36, "ceramic_HSE06_gap_on_its_mesh_eV": 4.26, "barrier_range_over_the_middle_atoms_eV": 0.77, "barrier_definition": "The bulk's HSE06 conduction edge, lined up on the electrostatic potential at the slab's middle atoms, less the slab's r²SCAN+rVV10 Fermi level. The range is the span of those atoms' line-ups. That span is between single sites of a thin, relaxed slab, and isn't the mean's error. In 101 test designs the innermost atoms alone moved the mean by at most about 0.25 eV.", "bulk_HSE06_and_r2SCAN_edges_seconds_on_16_CPUs": 66, "structure_relaxed_by_PET_MAD": {"cell_angstrom": [[2.736, -11.261, 0.0], [10.834, 5.63, 0.0], [0.0, 0.0, 26.945]], "elements": ["Ga", "Ga", "Ga", "Ga", "Ga", "Ga", "Ga", "Ga", "O", "O", "O", "O", "O", "O", "O", "O", "O", "O", "O", "O", "Ga", "Ga", "Ga", "Ga", "Ga", "Ga", "Ga", "Ga", "O", "O", "O", "O", "O", "O", "O", "O", "O", "O", "O", "O", "Ga", "Ga", "Ga", "Ga", "Ga", "Ga", "Ga", "Ga", "O", "O", "O", "O", "O", "O", "O", "O", "O", "O", "O", "O", "Ga", "Ga", "Ga", "Ga", "Ga", "Ga", "Ga", "Ga", "O", "O", "O", "O", "O", "O", "O", "O", "O", "O", "O", "O", "Ga", "Ga", "Ga", "Ga", "Ga", "Ga", "Ga", "Ga", "O", "O", "O", "O", "O", "O", "O", "O", "O", "O", "O", "O", "Ga", "Ga", "Ga", "Ga", "Ga", "Ga", "Ga", "Ga", "O", "O", "O", "O", "O", "O", "O", "O", "O", "O", "O", "O", "Cu", "Cu", "Cu", "Cu", "Cu", "Cu", "Cu", "Cu", "Cu", "Cu", "Cu", "Cu", "Cu", "Cu", "Cu", "Cu", "Cu", "Cu", "Cu", "Cu", "Cu", "Cu", "Cu", "Cu", "Cu", "Cu", "Cu", "Cu", "Cu", "Cu", "Cu", "Cu", "Cu", "Cu", "Cu", "Cu", "Cu", "Cu", "Cu", "Cu", "Cu", "Cu", "Cu", "Cu", "Cu", "Cu", "Cu", "Cu", "Cu", "Cu", "Cu", "Cu", "Cu", "Cu", "Cu", "Cu", "Cu", "Cu", "Cu", "Cu", "Cu", "Cu", "Cu", "Cu", "Cu", "Cu", "Cu", "Cu", "Cu", "Cu", "Cu", "Cu", "Cu", "Cu", "Cu", "Cu", "Cu", "Cu", "Cu", "Cu", "Cu", "Cu", "Cu", "Cu", "Cu", "Cu", "Cu", "Cu", "Cu", "Cu", "Cu", "Cu", "Cu", "Cu", "Cu", "Cu", "Cu", "Cu", "Cu", "Cu"], "positions_angstrom": [[9.238, -6.752, 5.843], [7.87, -1.121, 5.843], [4.335, 1.117, 5.842], [5.703, -4.513, 5.842], [10.122, 0.945, 5.85], [11.49, -4.686, 5.85], [3.448, -6.577, 5.85], [2.08, -0.947, 5.85], [7.379, 3.044, 5.566], [8.747, -2.587, 5.566], [6.191, -8.68, 5.566], [4.823, -3.049, 5.566], [0.398, -1.414, 5.524], [1.766, -7.044, 5.524], [13.173, -4.218, 5.524], [11.805, 1.412, 5.524], [5.248, -6.208, 5.501], [3.88, -0.578, 5.501], [8.324, 0.574, 5.5], [9.692, -5.056, 5.5], [3.334, -9.616, 7.02], [1.966, -3.985, 7.02], [10.237, 3.984, 7.02], [11.605, -1.646, 7.02], [6.022, -7.596, 7.067], [4.654, -1.966, 7.067], [7.549, 1.963, 7.068], [8.917, -3.667, 7.068], [1.956, 0.399, 7.186], [3.324, -5.231, 7.186], [11.614, -6.031, 7.186], [10.246, -0.401, 7.186], [5.694, 1.296, 7.074], [7.062, -4.335, 7.074], [7.877, -6.928, 7.073], [6.509, -1.298, 7.073], [9.555, 2.23, 7.177], [10.923, -3.4, 7.177], [4.016, -7.862, 7.177], [2.648, -2.232, 7.177], [8.856, -6.78, 8.649], [7.489, -1.15, 8.649], [4.714, 1.15, 8.649], [6.082, -4.481, 8.649], [10.05, 0.874, 8.649], [11.418, -4.756, 8.649], [3.52, -6.505, 8.649], [2.152, -0.874, 8.649], [7.359, 3.133, 8.649], [8.727, -2.498, 8.649], [6.211, -8.763, 8.649], [4.843, -3.133, 8.649], [11.145, 4.171, 8.649], [12.513, -1.46, 8.649], [2.425, -9.801, 8.649], [1.057, -4.171, 8.649], [5.509, -6.252, 8.649], [4.141, -0.622, 8.649], [8.061, 0.622, 8.649], [9.429, -5.008, 8.649], [3.461, -9.588, 10.15], [2.066, -3.948, 10.168], [10.141, 3.953, 10.169], [11.48, -1.666, 10.151], [6.006, -7.564, 10.098], [4.64, -1.939, 10.12], [7.56, 1.944, 10.122], [8.933, -3.693, 10.104], [1.964, 0.319, 10.189], [3.315, -5.293, 10.171], [11.624, -5.966, 10.169], [10.243, -0.31, 10.197], [5.726, 1.343, 10.181], [7.1, -4.286, 10.175], [7.837, -6.965, 10.177], [6.477, -1.344, 10.18], [9.53, 2.191, 10.197], [10.91, -3.446, 10.174], [4.031, -7.81, 10.186], [2.671, -2.185, 10.193], [8.781, -6.781, 11.764], [7.436, -1.162, 11.757], [4.772, 1.167, 11.763], [6.15, -4.463, 11.757], [10.042, 0.849, 11.74], [11.446, -4.804, 11.673], [3.498, -6.441, 11.689], [2.166, -0.826, 11.738], [7.273, 3.139, 11.656], [8.703, -2.472, 11.62], [6.246, -8.779, 11.614], [4.908, -3.136, 11.657], [11.169, 4.193, 11.712], [12.515, -1.452, 11.688], [2.433, -9.8, 11.69], [1.04, -4.175, 11.715], [5.506, -6.205, 11.682], [4.188, -0.593, 11.712], [8.015, 0.603, 11.72], [9.429, -5.044, 11.68], [3.375, -9.606, 13.249], [1.971, -3.933, 13.28], [10.245, 3.953, 13.28], [11.567, -1.646, 13.243], [5.994, -7.546, 12.98], [4.664, -1.924, 13.059], [7.536, 1.94, 13.062], [8.958, -3.704, 12.997], [2.033, 0.45, 13.218], [3.31, -5.251, 13.222], [11.618, -6.015, 13.202], [10.196, -0.41, 13.238], [5.706, 1.403, 13.352], [7.184, -4.249, 13.256], [7.758, -7.008, 13.277], [6.481, -1.388, 13.327], [9.464, 2.233, 13.111], [10.875, -3.416, 13.103], [4.09, -7.834, 13.165], [2.734, -2.206, 13.115], [14.319, -10.887, 15.181], [5.634, -15.489, 15.506], [3.377, -14.042, 15.284], [7.775, -14.272, 15.401], [5.572, -12.99, 15.171], [3.236, -11.562, 15.224], [9.954, -13.079, 15.151], [7.699, -11.8, 15.32], [5.43, -10.496, 15.124], [5.731, -20.359, 15.524], [14.497, -13.406, 15.535], [12.135, -11.929, 15.107], [9.871, -10.594, 15.307], [7.601, -9.327, 15.132], [7.991, -19.254, 15.34], [5.676, -17.915, 14.727], [11.992, -9.417, 15.182], [9.767, -8.126, 15.388], [10.219, -18.086, 15.234], [7.85, -16.773, 15.339], [11.868, -6.92, 15.438], [12.398, -16.882, 15.336], [10.022, -15.583, 15.219], [14.58, -15.807, 14.661], [12.223, -14.413, 15.377], [4.384, -17.562, 17.302], [6.56, -16.509, 17.417], [4.186, -15.117, 17.38], [8.707, -15.397, 17.342], [6.374, -14.002, 17.37], [4.132, -12.646, 17.294], [10.801, -14.214, 17.302], [8.59, -12.889, 17.343], [6.275, -11.545, 17.278], [4.079, -10.19, 17.346], [15.284, -14.447, 17.493], [12.975, -13.051, 17.36], [10.755, -11.773, 17.253], [8.446, -10.399, 17.326], [6.224, -9.1, 17.243], [6.599, -18.929, 17.325], [12.883, -10.6, 17.25], [10.646, -9.293, 17.338], [8.318, -7.92, 17.339], [8.821, -17.874, 17.311], [12.789, -8.13, 17.351], [10.486, -6.779, 17.396], [10.957, -16.69, 17.304], [12.693, -5.604, 17.307], [13.179, -15.563, 17.293], [5.218, -18.733, 19.389], [7.385, -17.607, 19.389], [5.104, -16.256, 19.389], [9.552, -16.481, 19.389], [7.271, -15.13, 19.389], [4.99, -13.779, 19.389], [11.719, -15.355, 19.389], [9.438, -14.004, 19.389], [7.157, -12.653, 19.389], [4.877, -11.301, 19.389], [2.596, -9.95, 19.389], [13.886, -14.229, 19.389], [11.605, -12.878, 19.389], [9.324, -11.526, 19.389], [7.044, -10.175, 19.389], [4.763, -8.824, 19.389], [13.772, -11.752, 19.389], [11.491, -10.4, 19.389], [9.21, -9.049, 19.389], [6.93, -7.698, 19.389], [13.658, -9.274, 19.389], [11.377, -7.923, 19.389], [9.097, -6.572, 19.389], [13.544, -6.797, 19.389], [11.263, -5.446, 19.389], [14.456, -10.551, 21.444], [5.789, -15.055, 21.444], [3.508, -13.704, 21.444], [7.956, -13.929, 21.444], [5.675, -12.578, 21.444], [3.394, -11.226, 21.444], [10.122, -12.803, 21.444], [7.842, -11.452, 21.444], [5.561, -10.1, 21.444], [6.016, -20.01, 21.444], [14.57, -13.028, 21.444], [12.289, -11.677, 21.444], [10.008, -10.325, 21.444], [7.728, -8.974, 21.444], [8.183, -18.884, 21.444], [5.902, -17.532, 21.444], [12.175, -9.199, 21.444], [9.895, -7.848, 21.444], [10.35, -17.758, 21.444], [8.069, -16.406, 21.444], [12.062, -6.722, 21.444], [12.517, -16.631, 21.444], [10.236, -15.28, 21.444], [14.684, -15.505, 21.444], [12.403, -14.154, 21.444]]}, "structure_relaxed_by_DFT": {"cell_angstrom": [[2.736, -11.261, 0.0], [10.834, 5.63, 0.0], [0.0, 0.0, 26.945]], "elements": ["Ga", "Ga", "Ga", "Ga", "Ga", "Ga", "Ga", "Ga", "O", "O", "O", "O", "O", "O", "O", "O", "O", "O", "O", "O", "Ga", "Ga", "Ga", "Ga", "Ga", "Ga", "Ga", "Ga", "O", "O", "O", "O", "O", "O", "O", "O", "O", "O", "O", "O", "Ga", "Ga", "Ga", "Ga", "Ga", "Ga", "Ga", "Ga", "O", "O", "O", "O", "O", "O", "O", "O", "O", "O", "O", "O", "Ga", "Ga", "Ga", "Ga", "Ga", "Ga", "Ga", "Ga", "O", "O", "O", "O", "O", "O", "O", "O", "O", "O", "O", "O", "Ga", "Ga", "Ga", "Ga", "Ga", "Ga", "Ga", "Ga", "O", "O", "O", "O", "O", "O", "O", "O", "O", "O", "O", "O", "Ga", "Ga", "Ga", "Ga", "Ga", "Ga", "Ga", "Ga", "O", "O", "O", "O", "O", "O", "O", "O", "O", "O", "O", "O", "Cu", "Cu", "Cu", "Cu", "Cu", "Cu", "Cu", "Cu", "Cu", "Cu", "Cu", "Cu", "Cu", "Cu", "Cu", "Cu", "Cu", "Cu", "Cu", "Cu", "Cu", "Cu", "Cu", "Cu", "Cu", "Cu", "Cu", "Cu", "Cu", "Cu", "Cu", "Cu", "Cu", "Cu", "Cu", "Cu", "Cu", "Cu", "Cu", "Cu", "Cu", "Cu", "Cu", "Cu", "Cu", "Cu", "Cu", "Cu", "Cu", "Cu", "Cu", "Cu", "Cu", "Cu", "Cu", "Cu", "Cu", "Cu", "Cu", "Cu", "Cu", "Cu", "Cu", "Cu", "Cu", "Cu", "Cu", "Cu", "Cu", "Cu", "Cu", "Cu", "Cu", "Cu", "Cu", "Cu", "Cu", "Cu", "Cu", "Cu", "Cu", "Cu", "Cu", "Cu", "Cu", "Cu", "Cu", "Cu", "Cu", "Cu", "Cu", "Cu", "Cu", "Cu", "Cu", "Cu", "Cu", "Cu", "Cu", "Cu"], "positions_angstrom": [[9.238, -6.752, 5.843], [7.87, -1.121, 5.843], [4.335, 1.117, 5.842], [5.703, -4.513, 5.842], [10.122, 0.945, 5.85], [11.49, -4.686, 5.85], [3.448, -6.577, 5.85], [2.08, -0.947, 5.85], [7.379, 3.044, 5.566], [8.747, -2.587, 5.566], [6.191, -8.68, 5.566], [4.823, -3.049, 5.566], [0.398, -1.414, 5.524], [1.766, -7.044, 5.524], [13.173, -4.218, 5.524], [11.805, 1.412, 5.524], [5.248, -6.208, 5.501], [3.88, -0.578, 5.501], [8.324, 0.574, 5.5], [9.692, -5.056, 5.5], [3.334, -9.616, 7.02], [1.966, -3.985, 7.02], [10.237, 3.984, 7.02], [11.605, -1.646, 7.02], [6.022, -7.596, 7.067], [4.654, -1.966, 7.067], [7.549, 1.963, 7.068], [8.917, -3.667, 7.068], [1.956, 0.399, 7.186], [3.324, -5.231, 7.186], [11.614, -6.031, 7.186], [10.246, -0.401, 7.186], [5.694, 1.296, 7.074], [7.062, -4.335, 7.074], [7.877, -6.928, 7.073], [6.509, -1.298, 7.073], [9.555, 2.23, 7.177], [10.923, -3.4, 7.177], [4.016, -7.862, 7.177], [2.648, -2.232, 7.177], [8.856, -6.78, 8.649], [7.489, -1.15, 8.649], [4.714, 1.15, 8.649], [6.082, -4.481, 8.649], [10.05, 0.874, 8.649], [11.418, -4.756, 8.649], [3.52, -6.505, 8.649], [2.152, -0.874, 8.649], [7.359, 3.133, 8.649], [8.727, -2.498, 8.649], [6.211, -8.763, 8.649], [4.843, -3.133, 8.649], [11.145, 4.171, 8.649], [12.513, -1.46, 8.649], [2.425, -9.801, 8.649], [1.057, -4.171, 8.649], [5.509, -6.252, 8.649], [4.141, -0.622, 8.649], [8.061, 0.622, 8.649], [9.429, -5.008, 8.649], [3.463, -9.588, 10.148], [2.068, -3.949, 10.167], [10.137, 3.952, 10.167], [11.474, -1.67, 10.147], [6.0, -7.561, 10.108], [4.637, -1.937, 10.127], [7.563, 1.94, 10.129], [8.937, -3.696, 10.112], [1.963, 0.321, 10.17], [3.312, -5.295, 10.158], [11.624, -5.966, 10.155], [10.241, -0.314, 10.178], [5.726, 1.35, 10.168], [7.103, -4.284, 10.161], [7.832, -6.969, 10.16], [6.477, -1.35, 10.167], [9.534, 2.19, 10.166], [10.913, -3.449, 10.149], [4.024, -7.81, 10.153], [2.666, -2.186, 10.162], [8.781, -6.782, 11.745], [7.441, -1.161, 11.744], [4.761, 1.165, 11.748], [6.144, -4.469, 11.74], [10.033, 0.85, 11.727], [11.44, -4.806, 11.669], [3.5, -6.452, 11.68], [2.172, -0.831, 11.723], [7.28, 3.144, 11.641], [8.708, -2.473, 11.608], [6.237, -8.78, 11.601], [4.903, -3.141, 11.64], [11.178, 4.194, 11.681], [12.513, -1.445, 11.661], [2.426, -9.813, 11.662], [1.031, -4.184, 11.687], [5.511, -6.214, 11.655], [4.193, -0.601, 11.675], [8.008, 0.609, 11.684], [9.425, -5.043, 11.658], [3.376, -9.604, 13.223], [1.964, -3.927, 13.255], [10.259, 3.939, 13.255], [11.559, -1.65, 13.215], [5.978, -7.554, 12.99], [4.657, -1.929, 13.054], [7.536, 1.945, 13.057], [8.958, -3.704, 13.0], [2.034, 0.447, 13.178], [3.297, -5.259, 13.197], [11.64, -6.011, 13.182], [10.188, -0.41, 13.2], [5.697, 1.396, 13.319], [7.179, -4.252, 13.223], [7.755, -7.012, 13.238], [6.486, -1.384, 13.299], [9.478, 2.227, 13.056], [10.894, -3.427, 13.063], [4.05, -7.827, 13.081], [2.72, -2.203, 13.062], [14.342, -10.892, 15.162], [5.659, -15.48, 15.46], [3.386, -14.054, 15.251], [7.788, -14.274, 15.364], [5.592, -12.98, 15.146], [3.243, -11.58, 15.193], [9.978, -13.088, 15.108], [7.718, -11.791, 15.27], [5.424, -10.488, 15.078], [5.756, -20.364, 15.486], [14.507, -13.414, 15.492], [12.156, -11.94, 15.064], [9.875, -10.608, 15.272], [7.595, -9.321, 15.092], [8.009, -19.256, 15.329], [5.713, -17.925, 14.701], [11.985, -9.424, 15.147], [9.764, -8.134, 15.35], [10.222, -18.082, 15.187], [7.869, -16.783, 15.314], [11.857, -6.927, 15.384], [12.392, -16.892, 15.309], [10.033, -15.588, 15.179], [14.567, -15.809, 14.659], [12.238, -14.42, 15.35], [4.394, -17.574, 17.266], [6.561, -16.506, 17.366], [4.192, -15.126, 17.331], [8.703, -15.394, 17.298], [6.376, -14.002, 17.33], [4.139, -12.654, 17.259], [10.801, -14.217, 17.26], [8.598, -12.883, 17.294], [6.281, -11.546, 17.229], [4.082, -10.199, 17.298], [15.291, -14.452, 17.443], [12.982, -13.053, 17.311], [10.764, -11.776, 17.212], [8.45, -10.396, 17.27], [6.228, -9.109, 17.225], [6.6, -18.926, 17.281], [12.89, -10.6, 17.203], [10.653, -9.294, 17.294], [8.323, -7.918, 17.288], [8.83, -17.877, 17.281], [12.789, -8.127, 17.3], [10.491, -6.782, 17.348], [10.956, -16.687, 17.264], [12.69, -5.604, 17.259], [13.193, -15.566, 17.254], [5.213, -18.744, 19.334], [7.38, -17.618, 19.334], [5.099, -16.267, 19.334], [9.546, -16.492, 19.334], [7.266, -15.141, 19.334], [4.985, -13.79, 19.334], [11.713, -15.366, 19.334], [9.433, -14.015, 19.334], [7.152, -12.664, 19.334], [4.871, -11.312, 19.334], [2.591, -9.961, 19.334], [13.88, -14.24, 19.334], [11.6, -12.889, 19.334], [9.319, -11.538, 19.334], [7.038, -10.186, 19.334], [4.758, -8.835, 19.334], [13.766, -11.763, 19.334], [11.486, -10.411, 19.334], [9.205, -9.06, 19.334], [6.924, -7.709, 19.334], [13.653, -9.285, 19.334], [11.372, -7.934, 19.334], [9.091, -6.583, 19.334], [13.539, -6.808, 19.334], [11.258, -5.457, 19.334], [14.451, -10.562, 21.39], [5.783, -15.066, 21.39], [3.503, -13.715, 21.39], [7.95, -13.94, 21.39], [5.67, -12.588, 21.39], [3.389, -11.237, 21.39], [10.117, -12.814, 21.39], [7.836, -11.462, 21.39], [5.556, -10.111, 21.39], [6.011, -20.021, 21.39], [14.565, -13.039, 21.39], [12.284, -11.688, 21.39], [10.003, -10.336, 21.39], [7.723, -8.985, 21.39], [8.178, -18.895, 21.39], [5.897, -17.543, 21.39], [12.17, -9.21, 21.39], [9.889, -7.859, 21.39], [10.345, -17.768, 21.39], [8.064, -16.417, 21.39], [12.056, -6.733, 21.39], [12.512, -16.642, 21.39], [10.231, -15.291, 21.39], [14.678, -15.516, 21.39], [12.398, -14.165, 21.39]]}, "run_times": ["search of a film's placings with PET-MAD (220 atoms): 174 s on 16 vCPUs (Intel Xeon).", "r²SCAN+rVV10 relaxation of a slab, 5 runs (100 to 220 atoms): 73 to 998 s each on 16 vCPUs (AMD EPYC, Intel Xeon).", "r²SCAN+rVV10 levels of a slab (220 atoms): 251 s on 16 vCPUs (Intel Xeon)."]}